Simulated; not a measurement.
{"series": "Ti(CH3)Cl3* → TiCl3* + CH3* on Al₃Ti(110)", "what_changes": "the layer that covers the face", "about": "These values are gathered from the members' own records, and the series may have further members that aren't given here. A pair of members is compared in the methods that have both. The methods disagree on it if two put it in opposite orders, each by more than any stated margin, and it's otherwise too close to tell if one is within that margin. Signs are counted likewise. A percentage is null where the mean size is within the margin. Agreement between methods doesn't show that they're right.", "quantities": [{"quantity": "the top above the free molecule, in eV", "methods_and_checks": ["Plane-wave PAW DFT. rev-vdW-DF2 made the structures and vibrations, from starts that learned potentials proposed, and r²SCAN+rVV10, optB88-vdW and RPBE are single points on those structures. optB88-vdW is close kin to rev-vdW-DF2, so their agreement shows little. RPBE has no dispersion, so it binds large fragments too weakly, to the slab and to each other. A star marks what is adsorbed. Energies are electronic, with no zero-point energy unless they say so. PET-MAD ran with D3 dispersion. A covered cell keeps its whole layer, and no barrier to getting through that is counted. Against 15 barriers of small molecules on Ru, Rh, Ir and NiAl, derived from measurements (three are those of functionals that match molecular beams, one of them RPBE), the mean absolute error was 0.41 eV (46% of the mean size) in rev-vdW-DF2, 0.50 (55%) in r²SCAN+rVV10, 0.35 (39%) in optB88-vdW and 0.16 (18%) in RPBE. On average rev-vdW-DF2 put the 7 from the gas 0.56 eV (77%) too low, the 5 splittings on the surface 0.29 eV (31%) too low and the 3 recombinations 0.28 eV (22%) too high. In rev-vdW-DF2, 29 differences between them of over 0.2 eV (0.87 on average) were 58% off, and 86% had the right sign. So rev-vdW-DF2 missed our pass mark (0.2 eV and 25%, with differences under 50% off and 85% right in sign). RPBE met it. Trends between faces are barely tested. No measured case had a halogen, a precursor or a large ligand, or was on Mo or a silicide. That check is of clean faces. Among spectators only two values were checked, water's binding among O on Ru and CO's barrier to burning among O on Rh (with 0.44 of a layer, against the measured 0.5), and the mean absolute error was 0.18 eV (20% of the mean size) in rev-vdW-DF2, 0.33 (37%) in r²SCAN+rVV10, 0.18 (21%) in optB88-vdW and 0.27 (30%) in RPBE. These are too few for a pass."], "members": [{"member": "none", "rev-vdW-DF2": -1.61, "r²SCAN+rVV10": -1.74, "optB88-vdW": -1.61, "RPBE": -0.39}, {"member": "C*, 15 in the cell, or 10.7 a nm²", "note": "Its own record lists doubts. ", "rev-vdW-DF2": -3.35, "r²SCAN+rVV10": -3.71, "optB88-vdW": -3.42, "RPBE": -1.85}, {"member": "H*, 24 in the cell, or 17.1 a nm²", "note": "Its own record lists doubts. ", "rev-vdW-DF2": -0.8, "r²SCAN+rVV10": -1.04, "optB88-vdW": -0.96, "RPBE": 0.41}, {"member": "Ti*, 25 in the cell, or 17.9 a nm²", "note": "Its own record lists doubts.", "rev-vdW-DF2": -6.08, "r²SCAN+rVV10": -6.49, "optB88-vdW": -6.08, "RPBE": -4.44}], "agreement": {"margin": 0.05, "all methods but RPBE": {"on_each_member's_sign": {"agree": 4, "disagree": 0}, "on_each_pair's_order": {"agree": 6, "disagree": 0}}, "all methods": {"on_each_member's_sign": {"agree": 3, "disagree": 1}, "on_each_pair's_order": {"agree": 6, "disagree": 0}}, "r²SCAN+rVV10 against rev-vdW-DF2": {"on_each_member's_sign": {"agree": 4, "disagree": 0}, "on_each_pair's_order": {"agree": 6, "disagree": 0}, "mean_difference": -0.285, "mean_absolute_difference_as_percent_of_the_mean_size": 9.6, "mean_absolute_difference_in_changes_between_members_as_percent_of_their_mean_size": 5.5}, "optB88-vdW against rev-vdW-DF2": {"on_each_member's_sign": {"agree": 4, "disagree": 0}, "on_each_pair's_order": {"agree": 6, "disagree": 0}, "mean_difference": -0.0575, "mean_absolute_difference_as_percent_of_the_mean_size": 1.9, "mean_absolute_difference_in_changes_between_members_as_percent_of_their_mean_size": 3.1}, "RPBE against rev-vdW-DF2": {"on_each_member's_sign": {"agree": 3, "disagree": 1}, "on_each_pair's_order": {"agree": 6, "disagree": 0}, "mean_difference": 1.39, "mean_absolute_difference_as_percent_of_the_mean_size": 47.0, "mean_absolute_difference_in_changes_between_members_as_percent_of_their_mean_size": 8.9}}}]}